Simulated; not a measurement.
{"formula": "Mn4Ni15Ga", "space_group": "P4/mmm", "property": "Bader charges", "method": {"name": "r²SCAN, with Bader's analysis of the density", "program": "our DFT code", "known_error": "In our tests on over 100 crystals, our DFT code's and VASP's mean charges of an element differed by 0.01 e in the median, and by about 0.3 e at most, in perchlorates, where our DFT code's match a calculation with all the electrons."}, "notes": ["Sites are numbered by element in the order of the structure's list, and are given only where an element's atoms differ by 0.05 e or more.", "A Bader charge is not an oxidation state: in a salt it's usually smaller, and in an alloy it also counts how the atoms share the space.", "Our own script averages the atoms' charges, and gives any maximum of the density on a bond between two like atoms of a non-metal or metalloid to those atoms.", "Electrons between the atoms, as in an electride, count as an atom's unless the density has a maximum there.", "The remaining notes are on the crystal's structure and ground state.", "r²SCAN can give a metal moments that are too large, or that the real one lacks, and can choose the wrong order."], "structure": {"cell": {"a": 3.552, "c": 17.677}, "sites": [["Mn", "2g", 0, 0, 0.1993], ["Mn", "2g", 0, 0, 0.3998], ["Ni", "1c", 0.5, 0.5, 0], ["Ni", "2e", 0, 0.5, 0.5], ["Ni", "2h", 0.5, 0.5, 0.1988], ["Ni", "2h", 0.5, 0.5, 0.3997], ["Ni", "4i", 0, 0.5, 0.0991], ["Ni", "4i", 0, 0.5, 0.2994], ["Ga", "1a", 0, 0, 0]], "relaxed_in": "r²SCAN", "starting_structure": "a calculated one from the Alexandria database"}, "values": {"mean_charges_e": {"Mn": 0.68, "Ni": -0.21, "Ga": 0.44}, "charges_of_unlike_sites_e": {"Ni1": -0.15, "Ni2": -0.23, "Ni3": -0.22, "Ni4": -0.22, "Ni5": -0.19, "Ni6": -0.22}, "mean_basin_volumes_Å3": {"Mn": 10.0, "Ni": 11.5, "Ga": 10.9}}, "ground_state": {"method": "r²SCAN", "program": "our DFT code", "energy_above_hull_meV_per_atom": 1, "magnetic_order": "ferromagnetic"}, "run_times": {"this_property": ["Our DFT code, r²SCAN single point with Bader charges (20 atoms, 968 k-points, spin-polarised): 1.8 min on 16 vCPUs (AMD EPYC)."]}}